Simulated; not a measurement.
{"formula": "CaO", "space_group": "Fm-3m", "property": "Seebeck coefficient against doping and temperature", "of": {"carriers": "holes"}, "method": {"name": "Boltzmann equation at a constant relaxation time, on r²SCAN's bands with spin–orbit coupling", "program": "The DFT code and BoltzTraP2 26.3.1", "known_error": "In our only tests with gaps over 1 eV in r²SCAN, on three oxides and TiCoSb, whose gaps reach 2.2 eV, it fell short of all 14 measured coefficients, typically by a third."}, "notes": ["BoltzTraP2 interpolated the bands from 141 k-points that symmetry leaves distinct, and misses further points near the edges by about 1 meV.", "Each mass is that of one parabolic band with as many holes and the same conductivity or Seebeck coefficient.", "While one sign of carrier conducts, the coefficient depends on how the relaxation time changes with energy, and not on its length. The second set of values has scattering in proportion to the density of states, which in doped crystals missed measurements by more, nearly always falling short, and sometimes had the wrong sign.", "Doping only moves the Fermi level in the static crystal's bands, which is crude at 10²¹ per cm³. Phonon drag and polarons are left out, and whether the crystal can be so doped or so heated isn't calculated.", "The remaining notes are on the crystal's structure and ground state.", "The gap in r²SCAN is typically 20 to 30% too narrow, by our tests."], "caution": "Some of these results are doubtful; see the notes after them.", "values": {"net_doping_per_cm3": [1e+18, 1e+19, 1e+20, 1e+21], "seebeck_coefficient_microvolt_per_K": {"300 K": [645, 448, 259, 103], "600 K": [754, 556, 360, 180], "900 K": [823, 625, 428, 241]}, "seebeck_coefficient_with_scattering_by_density_of_states_microvolt_per_K": {"300 K": [564, 368, 187, 63], "600 K": [677, 479, 285, 115], "900 K": [738, 540, 343, 159]}, "conductivity_over_relaxation_time_1e18_per_ohm_m_s": {"300 K": [0.018, 0.18, 1.8, 18], "600 K": [0.017, 0.17, 1.7, 17], "900 K": [0.016, 0.16, 1.6, 16]}, "fermi_level_below_the_valence_band_top_eV": {"300 K": [-0.12, -0.06, 0.0, 0.11], "600 K": [-0.31, -0.19, -0.07, 0.08], "900 K": [-0.52, -0.34, -0.16, 0.03]}, "conductivity_mass_in_electron_masses": {"300 K": [1.6, 1.6, 1.6, 1.6], "600 K": [1.6, 1.6, 1.6, 1.7], "900 K": [1.7, 1.7, 1.7, 1.8]}, "seebeck_mass_in_electron_masses": {"300 K": [3.2, 3.3, 3.4, 3.7], "600 K": [3.8, 3.8, 3.8, 4.0], "900 K": [4.3, 4.3, 4.3, 4.5]}, "highest_power_factor_over_relaxation_time_1e10_W_per_m_K2_s": {"300 K": 19, "600 K": 55, "900 K": 93}, "doping_at_that_power_factor_per_cm3": {"300 K": 8e+20, "600 K": 1e+21, "900 K": 1e+21}, "seebeck_coefficient_at_that_power_factor_microvolt_per_K": {"300 K": 116, "600 K": 180, "900 K": 241}, "gap_of_these_bands_eV": 4.19}, "structure": {"cell": {"a": 4.795}, "sites": [["Ca", "4a", 0, 0, 0], ["O", "4b", 0.5, 0.5, 0.5]], "relaxed_in": "r²SCAN", "starting_structure": "a measured one from the Crystallography Open Database"}, "ground_state": {"method": "r²SCAN", "program": "dft", "energy_above_hull_meV_per_atom": 0, "magnetic_order": "none"}, "notes_on_the_results": {"notes": ["The bands have a gap of 4.19 eV, against a gap of 4.20 eV without spin–orbit coupling.", "Within 0.3 eV of their top, the valence bands have maxima at Γ (one valley, shared by 2 bands) and at Γ (one valley, 0.04 eV lower).", "The highest power factor is sought among the dopings of 10¹⁷ to 10²¹ per cm³ that give the coefficient the carriers' own sign, and leave the Fermi level within 0.5 eV of the gap. At 600 and 900 K it is still rising at one of those limits."]}, "run_times": {"this_property": ["r²SCAN+SOC single point with band energies, 3 runs (2 atoms, 7×7×7 k-mesh): from 5 s (bands at 56 k-points) to 6 s (bands at 88 k-points) on 4 vCPUs, summing to 16 s.", "BoltzTraP2, band interpolation and Boltzmann transport (2 atoms, 4 bands, 141 irreducible k-points): 11 s on 4 vCPUs (Intel Xeon).", "BoltzTraP2, band interpolation and search for valleys (2 atoms, 4 bands, 141 irreducible k-points): 7 s on 4 vCPUs (Intel Xeon).", "Together these used 2.3 vCPU-minutes."]}}